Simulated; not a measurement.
{"formula": "Cs2Li2PbBr6", "space_group": "C2/m", "property": "effective masses", "method": {"name": "r²SCAN+rVV10 without spin–orbit coupling or phonons, as the bare bands' conductivity masses, averaged over each edge's carriers at 300 K", "program": "The DFT code and BoltzTraP2 26.3.1", "known_error": "Without spin–orbit coupling, masses in compounds of Tl, Pb, Bi, Po or At can be far off, and in our tests on two lead chalcogenides were about four times the measured ones or more."}, "notes": ["A carrier's mass is the harmonic mean over directions.", "The distance to the next band is the least at one k-point, among the states within 0.1 eV of the edge.", "Spin–orbit coupling on its heavy atoms can change the masses markedly.", "Coordinates of k are in the reciprocal axes of the conventional cell.", "The remaining notes are on the crystal's structure and ground state.", "Without spin–orbit coupling, the gap in r²SCAN+rVV10 of a halide of Tl or Pb is typically about 10% too narrow.", "With spin–orbit coupling a gap in r²SCAN+rVV10 is usually too narrow, so it needn't be nearer the real one than the gap without."], "caution": "Some of these results are doubtful; see the notes after them.", "values": {"electron_mass_mₑ": 0.75, "electron_masses_by_direction_mₑ": {"at 9° from the normal to the ab plane": 0.52, "along b": 0.73, "at 9° from a": 1.4}, "electron_density_of_states_mass_mₑ": 1.4, "effective_density_of_conduction_states_at_300_K_per_cm3": 4.3e+19, "conduction_bottom_at": "zone-boundary point k = (0.5, 0.5, 0)", "distance_to_the_next_conduction_band_eV": 0.36, "hole_mass_mₑ": 1.8, "hole_masses_by_direction_mₑ": {"at 2° from c": 1.1, "along b": 1.3, "at 2° from the normal to the bc plane": 14}, "hole_density_of_states_mass_mₑ": 3.3, "effective_density_of_valence_states_at_300_K_per_cm3": 1.5e+20, "valence_top_at": "near k = (0, 0.44, 0.5)", "distance_to_the_next_valence_band_eV": 0.57}, "structure": {"cell": {"a": 13.736, "b": 7.898, "c": 8.208, "beta": 116.56}, "sites": [["Cs", "4i", 0.2184, 0, 0.6893], ["Li", "4i", 0.4359, 0, 0.2585], ["Pb", "2a", 0, 0, 0], ["Br", "4i", 0.2435, 0, 0.1508], ["Br", "8j", 0.0434, 0.251, 0.2996]], "relaxed_in": "r²SCAN+rVV10", "starting_structure": "a calculated one from the Alexandria database"}, "ground_state": {"method": "r²SCAN+rVV10", "program": "dft", "energy_above_hull_meV_per_atom": 65, "magnetic_order": "none"}, "notes_on_the_results": {"notes": ["With spin–orbit coupling the conduction bottom is at Γ, so the electrons' masses may differ from these."]}, "run_times": {"this_property": ["r²SCAN+rVV10 single point with band energies, 5 runs (11 atoms, 3×3×3 k-mesh): from 10 s (bands at 40 k-points) to 25 s (bands at 320 k-points) on 16 vCPUs (Intel Xeon), summing to 90 s.", "BoltzTraP2, band interpolation and Boltzmann transport (11 atoms, 3 bands, 531 irreducible k-points): 4 s on 4 vCPUs (Intel Xeon).", "Together these used 24 vCPU-minutes."]}}